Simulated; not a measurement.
{"property": "capture of carriers at a defect's level", "host": "anatase TiO₂", "formula": "TiO2", "space_group": "I4_1/amd", "defect": "Cu on a site of Ti", "symbol": "Cu_Ti", "level": "(0/-1)", "series": ["Capture at the levels of Cu_Ti in anatase TiO₂", "Capture at the (0/-1) level of Cu_Ti in anatase TiO₂, alone and with a neighbouring defect", "Capture at the (0/-1) level of defects on a site of Ti in anatase TiO₂", "Capture at the (0/-1) level of Cu on a cation's site, in several hosts"], "method": "Every value is calculated by DFT, and not measured, in our plane-wave PAW DFT code. Each is under its method's name: the screened hybrid HSE06; DD-r²SCAN, which is r²SCAN with a share of 1/ε∞ = 0.166 of unscreened exact exchange; the middle-range hybrid HISS; or plain r²SCAN, whose gap is too narrow. The cell has 162 sites, on r²SCAN's lattice, with one mean-value k-point and smooth cutoffs centred on 510 eV (HSE06 and HISS) and 540 eV (DD-r²SCAN and r²SCAN). Each charge's start came from a search of many sites, shapes and spins in r²SCAN and HSE06. HSE06 relaxed those starts. To find two states that a downhill path joins, one charge's structure is then given the other charge and relaxed. Each method relaxed both states at those spins, and followed each along the line through the minima, with closed shells kept unpolarised. Lower electronic states were searched for at both minima's structures, and not at the other points. The points take a looser SCF tolerance than the default, which moved a test's energy by under 0.2 meV. Where the carrier leaves its orbital on the defect, the difference of the two curves is extended as a straight line. Levels have Kumagai and Oba's correction (Phys. Rev. B 89, 195205), and count from that method's own band edges. The ions beyond the cell are added, as a second vibration that a point charge displaces, to the relaxation energies, Huang–Rhys factors, light, barriers and cross-sections. Cross-sections follow Alkauskas, Yan and Van de Walle (Phys. Rev. B 90, 075202), on each method's anharmonic curves. All take HSE06's electron–phonon coupling with the bands within 26 meV of the edge, uncorrected for the cell's charge, and a point charge's Sommerfeld factor at HSE06's harmonic mean mass. That analysis is by our own code. There is no spin–orbit coupling, dispersion term, vibrational entropy or narrowing of the gap by vibrations.", "lab_check": {"result": "This kind missed most of the marks that were set before it was compared with measurements. Only its levels passed. The figures are HSE06's, mostly for Si, Ge and GaN, and no gate oxide or silicon nitride was checked.", "levels": "Passed in HSE06 and DD-r²SCAN, and missed in the other two. 55 of 57 were found, and missed by 0.13 eV on average (10% of the gap), and by up to 0.67. DD-r²SCAN's missed by 0.13, HISS's by 0.18 and r²SCAN's by 0.28. Differences within a host missed by 0.14 eV, which is 90% of their mean size, though those over 0.2 eV had the right sign in 93% of pairs. The only three in oxides (Ga₂O₃ and ZnO) were all about 0.4 eV too shallow (34 to 71% of their depth). HSE06's gaps of GaN and AlN are 8% too narrow, and the other hybrids' 5 to 16% too wide. Oxides' gaps may be further off.", "relaxation_energies": "Missed. 20 were too large by 0.17 eV on average (53% of the measured mean), as an offset and not a factor, and the other hybrids' were larger still. In GaN about 0.07 eV of that comes from how the measured ones are defined. Changes within a host were good to 28%, and those over 0.1 eV had the right sign in 96% of pairs. Ten phonon energies were 37% too low, largely as they leave out the ions beyond the cell.", "light": "Missed. All 16 energies were too low, by 0.45 eV on average (17%; DD-r²SCAN's missed by 12% and HISS's by 11%) and by up to 1.3 in ZnO, though changes over 0.2 eV within a host all had the right sign. Ten widths in GaN were within 11% on average, but their order was unreliable.", "cross_sections": "Missed badly. 30 of 44 got a value. The 16 that release under three times their relaxation energy were off by a median factor of 10, and by up to 10⁵. The other 14 were off by a median factor of about 6,000, and by up to 10¹⁰ or more, nearly all too low, as were all 7 at attractive centres.", "barriers": "Missed. The cross-sections' own had a value for only 11, which missed by 0.02 eV on average, or as much as their size. Of the 16 classical barriers on the curves, 8 were under 0.1 eV, and the rest were 0.12 to 2.3 eV. So a high barrier or a small cross-section here doesn't show that the real capture is slow."}, "known_error": "A random sample, of 69 levels of 25 defects, was repeated in HSE06 in a cell about twice as large, at one k-point. In gaps over 2 eV the levels moved by 0.3% of the gap on average, the relaxation energies by 1.5% of their mean and the barriers by 5% of theirs. In narrower gaps those were 1.3%, 7% and 27%, the last mostly in a few cases. Cross-sections typically moved under twofold, but at worst by over 10⁵ (in Ge). By the later, fuller set of those repeats, about one in nine distances between the minima, and one in seven Huang–Rhys factors, moved by 10% or more. Searching 26 crossings in all coordinates changed their barriers by about 20% of their mean, and lowered 5 by over 0.1 eV. In a small cell, VASP's HSE06 repeated 172 sums of the two relaxation energies to 0.3% of their mean in the wider gaps, and to 0.5% in the narrower. In one more it ended in another electronic state, and was 55% higher. A barrier that rests on an extended curve is rough. Searching 47 defects again, with three times the random moves, found a state that was over 0.1 eV lower at 5 of their 154 stable charges (3%), all in oxides.", "definitions": "Q is the mass-weighted distance along the straight line from the higher charge's minimum (x = 0) to the lower's (x = 1). A charge's relaxation energy is its energy at the other's structure above its own minimum. Its phonon energy is from the cell's curvature along Q about that minimum, and its Huang–Rhys factor counts the phonons in its relaxation. A barrier on the curves is the least classical energy at which the two states meet, with the carrier at its band's edge. Tunnelling or a crossing off the line can make a real activation energy far lower, and a repulsive centre's field adds to it. Marcus's is (released − λ)²/4λ, for the mean relaxation energy λ, where the two are within twofold. A capture is inverted if it releases more than the final charge's relaxation energy. Light's energies are vertical ones, between the level and that band's edge. They're given where they lie in the gap and both charges keep the carrier on the defect, and don't show that it glows. A width is at half height, for a Gaussian. It takes one vibration along the line for all those in the cell, and so is narrower than they would give wherever soft and stiff ones both take part. A cross-section is for direct capture by many phonons alone, into one final structure, and is the coefficient over √(3kT/m), with the density-of-states mass. It leaves out capture through excited or hydrogen-like states, other vibrations, Auger capture and light, so a real one can be far larger. The carrier is taken to be in its band, though many oxides trap holes by themselves. A host's atom between the sites, with an empty site beside it, has sometimes just swung aside by about 1 Å, with its bonds whole. A small v is a vacancy.", "notes_with_values_in_HSE06_unless_they_name_another_method": ["In this host HSE06 traps a hole with no defect, about 0.51 eV from its band's edge. So a defect binds one only by as much as its level is deeper than that.", "Some of these results are doubtful; see the notes after them."], "band_gap_eV": {"HSE06": 3.68, "DD-r²SCAN": 3.97, "HISS": 4.47, "r²SCAN": 2.52}, "level_above_valence_band_eV": {"HSE06": 0.83, "DD-r²SCAN": 1.02, "HISS": 1.38, "r²SCAN": 0.17}, "distance_between_the_minima_u½Å": {"HSE06": 2.45, "DD-r²SCAN": 2.44, "HISS": 2.49, "r²SCAN": 2.12}, "longest_move_of_an_atom_Å": {"HSE06": 0.2, "DD-r²SCAN": 0.2, "HISS": 0.21, "r²SCAN": 0.16}, "part_of_each_relaxation_energy_from_ions_beyond_the_cell_eV": 0.24, "states": [{"charge": 0, "net_spin_μB": 3, "structure_in_HSE06": "One Cu lies on a 6-fold site of Ti, with 6 O at 1.96 to 2.02 Å.", "relaxation_is_a_rough_one_from_an_extended_curve_in": "HSE06, DD-r²SCAN and r²SCAN", "relaxation_energy_eV": {"HSE06": 1.08, "DD-r²SCAN": 1.12, "HISS": 1.36, "r²SCAN": 0.69}, "phonon_energy_meV": {"HSE06": 36, "DD-r²SCAN": 37, "HISS": 39, "r²SCAN": 32}, "Huang_Rhys_factor": {"HSE06": 26.0, "DD-r²SCAN": 26.0, "HISS": 31.0, "r²SCAN": 16.0}}, {"charge": -1, "net_spin_μB": 2, "structure_in_HSE06": "One Cu lies on a 6-fold site of Ti, with 6 O at 1.96 to 1.99 Å.", "relaxation_energy_eV": {"HSE06": 1.09, "DD-r²SCAN": 1.13, "HISS": 1.13, "r²SCAN": 0.91}, "phonon_energy_meV": {"HSE06": 38, "DD-r²SCAN": 39, "HISS": 40, "r²SCAN": 38}, "Huang_Rhys_factor": {"HSE06": 24.0, "DD-r²SCAN": 25.0, "HISS": 25.0, "r²SCAN": 20.0}}], "electron_capture": {"reaction": "Cu_Ti(0) + e⁻ → Cu_Ti(-1)", "centre": "neutral", "energy_released_eV": {"HSE06": 2.85, "DD-r²SCAN": 2.96, "HISS": 3.08, "r²SCAN": 2.36}, "barrier_rests_on_an_extended_curve_in": "HSE06, DD-r²SCAN, HISS and r²SCAN", "Marcus's_barrier_eV": {"HSE06": 0.72, "DD-r²SCAN": 0.75, "HISS": 0.68, "r²SCAN": 0.77}, "emitted_light_eV": {"HSE06": 1.76, "DD-r²SCAN": 1.83, "HISS": 1.95, "r²SCAN": 1.45}, "its_width_at_0_K_eV": {"HSE06": 0.51, "DD-r²SCAN": 0.52, "HISS": 0.49, "r²SCAN": 0.51}, "absorbed_light_that_frees_the_carrier_eV": {"HISS": 4.44}, "doubts_on_the_cross_section": "The coupling along the line is very weak, as it is where symmetry forbids it, so other vibrations, or a band just past the edge, may carry the capture.", "direct_multiphonon_cross_section_at_300_K_cm²": {"HSE06": "under 1e-24", "DD-r²SCAN": "under 1e-24", "HISS": "under 1e-24", "r²SCAN": "under 1e-24"}, "in_HSE06": {"coupling_eV_per_u½Å": 0.0001, "coupling_taken_at": "Cu_Ti(0)", "Sommerfeld_factor_at_300_K": 1.0}}, "hole_capture": {"reaction": "Cu_Ti(-1) + h⁺ → Cu_Ti(0)", "centre": "attractive", "energy_released_eV": {"HSE06": 0.83, "DD-r²SCAN": 1.02, "HISS": 1.38, "r²SCAN": 0.17}, "barrier_rests_on_an_extended_curve_in": "HSE06, DD-r²SCAN and r²SCAN", "barrier_on_the_curves_eV": {"HSE06": 0.02, "DD-r²SCAN": 0.0, "HISS": 0.0}, "Marcus's_barrier_eV": {"HSE06": 0.02, "DD-r²SCAN": 0.0, "HISS": 0.0, "r²SCAN": 0.12}, "absorbed_light_that_frees_the_carrier_eV": {"HSE06": 1.91, "DD-r²SCAN": 2.14, "HISS": 2.51, "r²SCAN": 1.07}, "doubts_on_the_cross_section": "A value over 2.9e-14 cm² passes what s-wave scattering allows at 300 K, so it only shows that the capture is very fast.", "direct_multiphonon_cross_section_at_300_K_cm²": {"HSE06": 2e-14, "DD-r²SCAN": 3.2e-14, "HISS": 3.3e-14, "r²SCAN": 5.7e-16}, "its_range_among_the_hybrids_in_decades": 0.2, "in_HSE06": {"coupling_eV_per_u½Å": 0.022, "coupling_taken_at": "Cu_Ti(0)", "Sommerfeld_factor_at_300_K": 4.2, "coefficient_at_300_K_cm³_per_s": 1.9e-07, "cross_section_cm²": {"150 K": 4e-14, "450 K": 1.3e-14}, "its_activation_energy_near_300_K_eV": -0.03}}, "agreement_between_methods": {"the_level_lies": {"in the gap's lower half": "HSE06, DD-r²SCAN, HISS and r²SCAN"}, "the_lower_barrier_on_the_curves_is": {"the hole's": "HSE06, DD-r²SCAN, HISS and r²SCAN"}, "the_electron's_capture_is": {"inverted": "HSE06, DD-r²SCAN, HISS and r²SCAN"}, "the_hole's_capture_is": {"not inverted": "HSE06, DD-r²SCAN and r²SCAN", "inverted": "HISS"}, "range_of_λ_among_the_hybrids_as_percent_of_its_mean": 14}, "atoms_in_HSE06": {"orbital_that_takes_the_carrier": "By Löwdin's projections at x = 0.5 and one k-point, which can make like atoms differ, it has 70% on O6 (mostly p), and 2% on the half of the atoms that is furthest from the defect.", "bonds_and_near_distances_that_change_most_Å_from_0_to_-1": ["Ti1–O6 2.098 → 1.905", "O6–Ti2 2.097 → 1.909", "Ti1–O12 1.811 → 1.953", "Ti2–O11 1.812 → 1.950", "O12–Ti3 2.049 → 1.982", "Ti4–O13 1.876 → 1.943"], "columns": "atom | place at x = 0, in Å from the defect's middle | move to x = 1, in Å | moments at x = 0 and 1, in μB | Bader charges likewise", "nearest_atoms": ["Cu1 | 0.00 0.00 0.00 | 0.00 0.00 0.01 | 1.12 1.11 | 1.58 1.59", "O1 | 1.91 0.00 0.41 | 0.01 0.00 0.01 | 0.12 0.11 | -1.15 -1.15", "O2 | -1.92 0.00 0.41 | 0.00 0.00 0.02 | 0.12 0.11 | -1.15 -1.15", "O3 | 0.00 0.00 1.96 | 0.00 0.00 0.03 | 0.20 0.16 | -1.13 -1.15", "O4 | 0.00 1.94 -0.45 | 0.00 -0.02 0.04 | 0.12 0.11 | -1.15 -1.15", "O5 | 0.00 -1.94 -0.45 | 0.00 0.02 0.04 | 0.12 0.11 | -1.15 -1.15", "O6 | 0.00 0.00 -2.02 | 0.00 0.00 0.04 | 0.95 0.16 | -0.70 -1.15", "Ti1 | 0.00 -2.06 -2.38 | 0.00 0.20 0.03 | 0.00 0.00 | 2.42 2.45", "Ti2 | -0.01 2.07 -2.38 | 0.01 -0.20 0.03 | 0.00 0.00 | 2.42 2.45", "Ti3 | 0.00 -3.77 0.05 | 0.00 0.03 -0.04 | 0.01 0.02 | 2.44 2.44", "O7 | 1.87 1.85 -2.79 | 0.02 0.05 -0.02 | 0.03 0.00 | -1.22 -1.23", "O8 | -1.87 -1.85 -2.79 | -0.02 -0.05 -0.02 | 0.03 0.00 | -1.22 -1.23", "O9 | -1.87 1.85 -2.79 | -0.02 0.05 -0.02 | 0.03 0.00 | -1.22 -1.23", "O10 | 1.87 -1.85 -2.79 | 0.02 -0.05 -0.01 | 0.03 0.00 | -1.22 -1.23", "O11 | 0.00 3.84 -1.99 | 0.00 -0.05 0.02 | 0.01 0.00 | -1.21 -1.23", "O12 | 0.00 -3.83 -2.00 | 0.00 0.05 0.03 | 0.01 0.00 | -1.21 -1.23", "Ti4 | -0.01 5.75 -2.39 | 0.01 -0.09 0.01 | 0.00 0.00 | 2.45 2.45", "O13 | 0.00 7.58 -1.97 | 0.00 -0.02 0.00 | 0.00 0.00 | -1.22 -1.23"]}, "curves_in_HSE06": {"columns": "x | Q in u½Å | the cell's energy in eV above its own minimum, of Cu_Ti(0) | of Cu_Ti(-1). Brackets mark a point that the curve leaves out, as one charge's electrons are changing their state there or before it, and a dash one that wasn't obtained.", "points": ["-1.56 | -3.83 | 2.624 | –", "-1.17 | -2.87 | 1.418 | –", "-0.79 | -1.92 | 0.613 | (2.128)", "-0.39 | -0.96 | 0.148 | 1.549", "0.00 | 0.00 | 0.000 | 0.843", "0.25 | 0.61 | 0.057 | 0.498", "0.50 | 1.22 | 0.223 | 0.234", "0.75 | 1.83 | 0.482 | 0.062", "1.00 | 2.45 | (0.777) | 0.000", "1.38 | 3.38 | (0.971) | 0.169", "1.71 | 4.18 | – | 0.630", "2.02 | 4.95 | – | 1.431", "2.33 | 5.71 | – | 2.635"]}, "host_crystal": {"primitive_cell_Å": ["-3.7775 0.0000 0.0000", "0.0000 -3.7775 0.0000", "1.8888 1.8888 4.7904"], "supercell_matrix": [[2, -1, 2], [1, -2, -2], [4, 1, 1]], "nearest_image_Å": 12.8, "means_over_directions_in_r²SCAN": {"optical_permittivity": 6.02, "static_permittivity": 47.8, "mean_longitudinal_optical_phonon_meV": 100}, "masses_of_one_band_and_valley_in_HSE06": {"electron": {"density_of_states": 0.86, "harmonic_mean": 0.61}, "hole": {"density_of_states": 1.5, "harmonic_mean": 1.4}}}, "notes_on_the_results": {"notes_with_values_in_HSE06_unless_they_name_another_method": ["The search for starts, in HSE06 or r²SCAN, met a state well under its own lowest Cu_Ti(0), at this charge or another, in which the host had rearranged further or another defect had formed. That state wasn't taken as a start.", "In HISS a second electron changes its orbital between the two states, so a real capture probably passes through an excited state.", "With no defect, this host traps two holes in HSE06 as an O–O bond, and this level is little deeper than that, if at all. "]}, "run_times": ["HSE06 relaxation and search for lower electronic states in our DFT code, 3 runs (162 atoms): 38 to 54 s each on one H100.", "HSE06 in our DFT code: both charges' relaxations, the points of both curves, and the searches for lower electronic states (162 atoms): 279 s on one H100.", "HSE06 relaxation of the perfect supercell, and band edges in the primitive cell, in our DFT code (162 atoms): 15 s on one H100.", "HSE06 electron–phonon couplings with the band edges in our DFT code (162 atoms): 124 s on one H100.", "DD-r²SCAN in our DFT code: both charges' relaxations, the points of both curves, and the searches for lower electronic states (162 atoms): 358 s on one H100.", "DD-r²SCAN relaxation of the perfect supercell, and band edges in the primitive cell, in our DFT code (162 atoms): 18 s on one H100.", "HISS in our DFT code: both charges' relaxations, the points of both curves, and the searches for lower electronic states (162 atoms): 321 s on one H100.", "HISS relaxation of the perfect supercell, and band edges in the primitive cell, in our DFT code (162 atoms): 43 s on one H100.", "r²SCAN in our DFT code: both charges' relaxations, the points of both curves, and the searches for lower electronic states (162 atoms): 1,343 s on 32 vCPUs (Intel Xeon 6975P-C).", "r²SCAN relaxation of the perfect supercell, and band edges in the primitive cell, in our DFT code (162 atoms): 27 s on 32 vCPUs (AMD EPYC 9755)."]}